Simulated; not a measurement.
{"formula": "Ca5P8", "space_group": "C2/m", "property": "effective masses", "method": {"name": "r²SCAN without spin–orbit coupling or phonons, as the bare bands' conductivity masses, averaged over each edge's carriers at 300 K", "program": "The DFT code and BoltzTraP2 26.3.1", "known_error": "In our tests against HSE06 with spin–orbit coupling, r²SCAN's mean masses were 8% off for the electrons of 12 semiconductors and 13% off for the holes of nine, which were mostly too light."}, "notes": ["A carrier's mass is the harmonic mean over directions.", "The distance to the next band is the least at one k-point, among the states within 0.1 eV of the edge.", "Coordinates of k are in the reciprocal axes of the conventional cell.", "The remaining notes are on the crystal's structure and ground state.", "The gap in r²SCAN is typically 20 to 30% too narrow, by our tests."], "values": {"electron_mass_mₑ": 0.55, "electron_masses_by_direction_mₑ": {"along b": 0.37, "at 6° from the normal to the bc plane": 0.42, "at 6° from c": 2.9}, "electron_density_of_states_mass_mₑ": 1.3, "effective_density_of_conduction_states_at_300_K_per_cm3": 3.5e+19, "conduction_bottom_at": "near k = (0.67, 0, −0.53)", "distance_to_the_next_conduction_band_eV": 0.38, "hole_mass_mₑ": 0.76, "hole_masses_by_direction_mₑ": {"along a": 0.48, "along b": 0.64, "normal to the ab plane": 3.0}, "hole_density_of_states_mass_mₑ": 1.4, "effective_density_of_valence_states_at_300_K_per_cm3": 4.3e+19, "valence_top_at": "near k = (0.67, 0, −0.33)", "distance_to_the_next_valence_band_eV": 0.21}, "structure": {"cell": {"a": 6.911, "b": 11.9, "c": 7.487, "beta": 108.19}, "sites": [["Ca", "2a", 0, 0, 0], ["Ca", "4g", 0, 0.3251, 0], ["Ca", "4h", 0, 0.1654, 0.5], ["P", "4i", 0.2784, 0, 0.7422], ["P", "4i", 0.4474, 0, 0.3367], ["P", "8j", 0.2315, 0.3476, 0.7401]], "relaxed_in": "r²SCAN", "starting_structure": "a calculated one from the Materials Project"}, "ground_state": {"method": "r²SCAN", "program": "dft", "energy_above_hull_meV_per_atom": 0, "magnetic_order": "none"}, "run_times": {"this_property": ["r²SCAN single point with band energies, 6 runs (13 atoms, 32 k-points): from 5 s (bands at 55 k-points) to 22 s (bands at 320 k-points) on 16 vCPUs, summing to 91 s.", "r²SCAN single point with band energies (13 atoms, 32 k-points, bands at 2 k-points): 5 s on 4 vCPUs (AMD EPYC).", "BoltzTraP2, band interpolation and Boltzmann transport (13 atoms, 5 bands, 731 irreducible k-points): 29 s on 4 vCPUs (Intel Xeon).", "Together these used 27 vCPU-minutes."]}}